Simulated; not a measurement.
{"formula": "Ti4CON2", "space_group": "P2/m", "property": "band gap", "method": {"name": "HSE06, without phonons or spin–orbit coupling", "program": "dft", "known_error": "In our tests HSE06 closed several narrow gaps, of up to 0.3 eV, and an optical one of 0.75 eV. A zero can also be false where the real crystal has a lower symmetry."}, "notes": ["The calculation keeps the crystal's symmetry, so it could miss a gap that needs orbitals or charges to order, or atoms to pair."], "structure": {"cell": {"a": 5.213, "b": 3.011, "c": 5.25, "beta": 109.44}, "sites": [["Ti", "2m", 0.2641, 0, 0.7689], ["Ti", "2n", 0.2546, 0.5, 0.2404], ["C", "1a", 0, 0, 0], ["O", "1f", 0, 0.5, 0.5], ["N", "1e", 0.5, 0.5, 0], ["N", "1g", 0.5, 0, 0.5]], "relaxed_in": "r²SCAN", "starting_structure": "a calculated one from the Alexandria database"}, "values": {"band_gap_eV": 0.0}, "ground_state": {"method": "r²SCAN", "program": "dft", "energy_above_hull_meV_per_atom": 17, "band_gap_eV": 0.0, "magnetic_order": "none"}, "run_times": {"this_property": ["HSE06 single point with band energies (8 atoms, 225 k-points, bands at 14 k-points): 20 s on 16 vCPUs (AMD EPYC).", "HSE06 single point (8 atoms, 225 k-points): 12 s on 16 vCPUs (AMD EPYC).", "Together these used 8.5 vCPU-minutes."]}}